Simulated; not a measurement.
{"step": "Al(C2H5)3* → Al(C2H5)2* + C2H5*", "covered_by": "Rh*, 16 in the cell, or 15.8 a nm²", "face": "RhAl(110)", "about": "Part of a network of reactions for the thermal atomic layer deposition of RhAl on itself. The slab was cut from the crystal at rev-vdW-DF2's lattice (a = 2.990 Å), and is 6.4 Å thick, with its lowest 50% of atoms held and Al and Rh outermost. In rev-vdW-DF2 it had the lowest surface energy of 8 endings of 5 low-index faces that aren't polar, each in its smallest cell, at chemical potentials midway between those of the film's equilibria with its two neighbouring solids. In rev-vdW-DF2's tests of this slab with Cl, CO and an adatom, a finer k-mesh than the energies' moved an energy of adsorption by up to 0.04 eV (2.3%), a wider cell (where the site was the same) by 0.009 eV (0.5%), and more held layers by 0.06 eV (3.7%), where the percentages are of those energies' mean size.", "method": "Plane-wave PAW DFT in our DFT code. rev-vdW-DF2 made the structures and vibrations, from starts that learned potentials proposed, and r²SCAN+rVV10, optB88-vdW and RPBE are single points on those structures. optB88-vdW is close kin to rev-vdW-DF2, so their agreement shows little. RPBE has no dispersion, so it binds large fragments too weakly, to the slab and to each other. A star marks what is adsorbed. Energies are electronic, with no zero-point energy unless they say so. PET-MAD ran with D3 dispersion. The slab is Al32Rh32, with its lowest 32 atoms held, in a cell of 1.01 nm² by 27.5 Å, with a dipole correction. Its k-mesh is 2×2 shifted for structures and 3×3 for energies, which are extrapolated from a Gaussian smearing of 0.2 eV. Each energy had a search for lower electronic states. rev-vdW-DF2's also tested for a magnet, and the other methods have spin only where it found one. In a bond or a structure the slab's atoms are marked (s) and the layer's (l), and z is from the slab's highest atom under the layer alone. Atoms count as bonded within 1.22 times the sum of their covalent radii plus 0.1 Å, and hollows of different stacking aren't told apart. Wavenumbers are with the slab held still, so by the reduced mass the stretch of a bond to one of its atoms is too low, by up to about half where that atom is much the lighter. The layer is held still too, so the stretch of a heavy atom's bond to one of its light atoms can be several times too low. The layer serves as the surface. Its atoms stay near their places in the lowest arrangement found in which all touch the slab, and none of the slab's moves by over about 1.8 Å. Each energy is taken against that layer alone. Whatever the equation names is added to the whole layer. Whether such a layer would form, or last at a process's temperature, isn't tested here. Each reactant and product is at its lowest found, in a cell of its own with the whole layer.", "the_layer_alone_in_rev-vdW-DF2": {"copies_by_their_bonds": {"Rh to 1 Al and 2 Rh": 6, "Rh to 2 Al and 1 Rh": 6, "Rh to 2 Al and 2 Rh": 4}, "contacts_of_bonding_length_between_copies": {"Rh–Rh": 44}}, "search": "The learned potential PET-MAD began 18 scans and 40 guesses with the bonds half made, and refined the lowest. DFT tried 3 of its lowest paths, and a lower one may exist. Moves between sites are taken to be faster than the step.", "known_errors": ["Against 15 barriers of small molecules on Ru, Rh, Ir and NiAl, derived from measurements (three are those of functionals that match molecular beams, one of them RPBE), the mean absolute error was 0.41 eV (46% of the mean size) in rev-vdW-DF2, 0.50 (55%) in r²SCAN+rVV10, 0.35 (39%) in optB88-vdW and 0.16 (18%) in RPBE. On average rev-vdW-DF2 put the 7 from the gas 0.56 eV (77%) too low, the 5 splittings on the surface 0.29 eV (31%) too low and the 3 recombinations 0.28 eV (22%) too high. In rev-vdW-DF2, 29 differences between them of over 0.2 eV (0.87 on average) were 58% off, and 86% had the right sign. So rev-vdW-DF2 missed our pass mark (0.2 eV and 25%, with differences under 50% off and 85% right in sign). RPBE met it. Trends between faces are barely tested. No measured case had a halogen, a precursor or a large ligand, or was on Mo or a silicide.", "In all 26 whole reactions that were checked against tabulated enthalpies (of metal halides, carbonyls and RuO₄), all four methods put the way from the gaseous precursor to the film too far uphill, by a mean 1.6 to 1.9 eV a molecule (47% to 57% of the mean size). Their spread doesn't show this error, and how it's shared among the steps is unknown.", "That check is of clean faces. Among spectators only two values were checked, water's binding among O on Ru and CO's barrier to burning among O on Rh (with 0.44 of a layer, against the measured 0.5), and the mean absolute error was 0.18 eV (20% of the mean size) in rev-vdW-DF2, 0.33 (37%) in r²SCAN+rVV10, 0.18 (21%) in optB88-vdW and 0.27 (30%) in RPBE. These are too few for a pass.", "A lower arrangement may exist. A fragment that is no step's reactant has seldom had such a start.", "Of 161 random states and tops on covered faces, a search twice as long from another seed found one lower by over 0.1 eV for 29 (18%), by 1.12 eV at most, and only a higher one for 25. It found one for 1 of the 2 that had none.", "In 14 random cases with no spin in the narrower cells, VASP's r²SCAN+rVV10 gave the saddles' heights over their two ends within 0.008 eV of this program's on average (1.0% of their mean size), and 0.04 eV at worst."], "outcome": "The top is a saddle that was converged on DFT's forces, with a negative curvature along its mode. DFT relaxations from its two sides gave the structures before and after it. Those could stop at 0.05 eV/Å, so either may be a shelf and no true minimum.", "top_above_the_reactants_eV": {"covered": {"rev-vdW-DF2": 0.09, "r²SCAN+rVV10": 0.14, "optB88-vdW": 0.09, "RPBE": 0.07, "range": "0.07 eV, of values near zero (0.05 eV without RPBE)"}, "clean": {"r²SCAN+rVV10": 0.14, "optB88-vdW": 0.29, "RPBE": 0.36}}, "top_above_the_free_molecule_eV": {"covered": {"rev-vdW-DF2": -2.99, "r²SCAN+rVV10": -3.4, "optB88-vdW": -3.01, "RPBE": -1.13, "range": "2.27 eV, 86% of their mean size (0.41 eV without RPBE)", "signs": "agree"}, "clean": {"r²SCAN+rVV10": -1.84, "optB88-vdW": -1.43, "RPBE": 0.2}}, "rise_of_the_top_from_the_clean_face_eV": {"r²SCAN+rVV10": -1.56, "optB88-vdW": -1.58, "RPBE": -1.33, "signs": "agree"}, "rates": {"about": "By transition-state theory, at kT/h over the highest in free energy of the top and the two sides, with no tunnelling, diffusion or count of equivalent paths. Where two fragments meet, a constant is per site, and is to be multiplied by both coverages. The adsorbate's atoms vibrate harmonically on a rigid slab, with imaginary modes and those under 50 cm⁻¹ raised to that, which understates the entropy of what is loosely bound. They leave out the layer's own vibrations and the entropy of its arrangements. The products apart have no energy here, so no rise to them is counted.", "°C": [200, 300, 400], "forward": {"rev-vdW-DF2_zero_point_change_to_the_top_eV": -0.02, "rev-vdW-DF2_prefactor_over_the_top_at_300_°C_per_s": "4.5e+12", "log10_rate_constant_per_s": {"rev-vdW-DF2": [11.9, 12.0, 12.1], "r²SCAN+rVV10": [11.4, 11.7, 11.8], "optB88-vdW": [11.9, 12.1, 12.2], "RPBE": [12.1, 12.2, 12.3], "range": [0.7, 0.5, 0.5], "range_without_RPBE": [0.5, 0.4, 0.4]}}, "from_the_gas": {"about": "Of an ideal gas that is trapped at every collision, and then either leaves or takes this step, on 15 sites a nm².", "collisions_per_site_and_s_at_10_Pa": [7600.0, 6900.0, 6300.0], "log10_chance_per_collision": {"rev-vdW-DF2": [0.0, 0.0, 0.0], "r²SCAN+rVV10": [0.0, 0.0, 0.0], "optB88-vdW": [0.0, 0.0, 0.0], "RPBE": [0.0, 0.0, 0.0], "range": [0.0, 0.0, 0.0], "range_without_RPBE": [0.0, 0.0, 0.0]}}}, "in_rev-vdW-DF2": {"apart": {"Al(C2H5)3*": "Al to 3 Rh; C to 1 Rh (×2)"}, "along_the_path": {"before": {"eV_against_the_top_on_the_structures_mesh": -0.04, "parting_Al1–C16_Å": 2.51, "bonded": "Al to 3 Rh; C to 1 Rh (×2)"}, "top": {"eV_against_the_top_on_the_structures_mesh": 0.0, "parting_Al1–C16_Å": 2.88, "bonded": "Al to 3 Rh; C to 1 Rh (×2)"}, "after": {"eV_against_the_top_on_the_structures_mesh": -0.02, "parting_Al1–C16_Å": 3.1, "bonded": "Al to 3 Rh; C to 1 Rh; C to 2 Rh; H to 1 Rh"}}, "at_the_top": {"bonds_to_the_slab_Å": {"Al1–Rh(l)": [2.42, 2.44, 2.51], "C2–Rh(l)": [2.13], "C16–Rh(l)": [2.12]}, "own_bonds_Å": {"Al1–C2": 2.45, "C2–C5": 1.52, "Al1–C9": 1.97, "C9–C12": 1.54, "C16–C19": 1.52}, "bader_charge_e": 0.93, "bader_charges_e": {"Al1": 2.04, "C2": -0.22, "C5": 0.02, "C9": -0.66, "C12": 0.03, "C16": -0.14, "C19": 0.02}, "work_function_eV": {"the_layer_alone": 5.35, "with_it": 4.4}, "wavenumbers_cm-1": "42i 38 47 68 73 86 103 119 138 146 197 203 213 224 226 241 256 297 414 418 585 607 627 631 869 875 899 924 931 940 980 980 985 1148 1157 1161 1172 1209 1216 1348 1351 1362 1370 1385 1390 1399 1402 1415 1417 1437 1449 2666 2764 2830 2839 2862 2902 2907 2913 2917 2918 2944 2971 2972 2986 2993", "structure_Å": "Al1 0.00 0.00 3.96; C2 -0.89 2.25 4.37; H3 -1.91 2.65 4.22; H4 -1.07 1.42 5.11; C5 0.01 3.28 5.05; H6 -0.40 3.57 6.03; H7 0.09 4.20 4.44; H8 1.04 2.90 5.20; C9 0.74 -0.53 5.72; H10 1.51 0.22 5.97; H11 -0.04 -0.43 6.49; C12 1.34 -1.94 5.72; H13 0.59 -2.71 5.47; H14 2.14 -2.04 4.97; H15 1.76 -2.20 6.70; C16 -2.43 -1.52 4.23; H17 -1.58 -1.69 4.92; H18 -2.84 -2.55 4.09; C19 -3.50 -0.65 4.89; H20 -4.43 -0.60 4.28; H21 -3.17 0.39 5.05; H22 -3.79 -1.07 5.87; Rh(l) -1.77 -0.78 2.36; Rh(l) 0.83 -0.64 1.76; Rh(l) -0.35 1.78 2.37"}}, "doubts": ["Some of these results are doubtful; see the notes after them."], "notes_on_the_results": {"doubts": ["In rev-vdW-DF2 3 of 5 starts of Al(C2H5)3* didn't stay as they were. The lowest of those became Al(C2H5)* + 2 C2H5*, 0.11 eV below the given state, which may be short-lived.", "On PET-MAD 51 of 112 starts of Al(C2H5)3* broke up, so it may split as it lands. Its state is only the lowest that stayed whole."]}, "run_times": ["a search for a fragment's layers with the learned potential PET-MAD (88 atoms): 1,387 s on 16 vCPUs (AMD EPYC).", "anneals by molecular dynamics, and relaxations with a learned potential, and not DFT (80 atoms): 131 s on one shared H100.", "relaxations with a learned potential, and not DFT (80 atoms): 2 s on one shared H100.", "rev-vdW-DF2 relaxation of a slab in our DFT code, 5 runs (80 atoms): 70 to 222 s each on 16 vCPUs (AMD EPYC, Intel Xeon).", "rev-vdW-DF2 single point on a slab in our DFT code, with a search for lower electronic states, 4 runs (80 to 102 atoms): 17 to 343 s each on 16 vCPUs (AMD EPYC).", "a search for a fragment's poses with the learned potential PET-MAD (102 atoms): 2,120 s on 16 vCPUs (AMD EPYC).", "a search for a step's saddles with the learned potential PET-MAD (102 atoms): 1,956 s on 16 vCPUs (Intel Xeon).", "rev-vdW-DF2 search for a saddle and its ends in our DFT code, with the learned potential PET-MAD choosing the steps (102 atoms): 1,159 s on 16 vCPUs (Intel Xeon).", "r²SCAN+rVV10 single point on a slab in our DFT code, with a search for lower electronic states, 2 runs (80 to 102 atoms): 201 to 242 s each on 16 vCPUs (AMD EPYC, Intel Xeon).", "optB88-vdW single point on a slab in our DFT code, with a search for lower electronic states, 2 runs (80 to 102 atoms): 35 to 85 s each on 16 vCPUs (AMD EPYC, Intel Xeon).", "RPBE single point on a slab in our DFT code, with a search for lower electronic states, 2 runs (80 to 102 atoms): 33 to 51 s each on 16 vCPUs (AMD EPYC).", "rev-vdW-DF2 force constants of an adsorbate by finite differences in our DFT code, 4 runs (102 atoms): 502 to 1,429 s each on 16 vCPUs (AMD EPYC, Intel Xeon)."]}